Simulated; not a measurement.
{"formula": "Ca2NbVO6", "space_group": "P-1", "property": "infrared spectrum", "method": {"name": "r²SCAN+U (U = 1 eV on V), from the harmonic vibrations at Γ and the Born charges, with those charges from Berry phases, and with the electronic permittivity in HSE06", "program": "dft", "known_error": "In our tests of r²SCAN on 200 measured infrared and Raman lines of 41 crystals, half of the frequencies were within 1.6% and nine in ten within 7%, soft ones worst, but no intensity was compared with a measurement; none of those tests was on a magnet."}, "notes": ["In our tests HSE06's electronic permittivity was 5% below the measured one in MnO, and 7 to 25% below PBEsol+U's in four oxides.", "By symmetry, the optical modes are 12Ag, seen in Raman spectra alone; and 15Au, seen in infrared spectra alone.", "Only a few kinds of bond are examined in naming a mode's motion, so it may also stretch others.", "The lines are at their harmonic, transverse frequencies. Stability away from Γ wasn't calculated. Intensities are areas, averaged over directions and for a mole of the formula as it's written. A relative one has the largest as 100, and is null where symmetry forbids the line. Only the main shares of the kinetic energy are given.", "The remaining notes are on the crystal's structure and ground state.", "In our tests on oxides, the gap in r²SCAN with a U missed measured ones by 0.5 eV on average, and was about as often too wide as too narrow.", "r²SCAN+U can choose the wrong magnetic order, or give one to a crystal that really has none.", "With a U, an order of the d orbitals can distort a crystal far more than it really does."], "caution": "Some of these results are doubtful; see the notes after them.", "values": {"infrared_active_lines": 15, "strongest_line_cm-1": 553, "its_intensity_km_per_mol": 1957, "total_intensity_km_per_mol": 14092, "highest_polar_longitudinal_frequency_cm-1": 799, "lines": [{"frequency_cm-1": 106, "symmetry": "Ag", "relative_intensity": null, "raman_active": true, "kinetic_energy": "O 95%"}, {"frequency_cm-1": 109, "symmetry": "Ag", "relative_intensity": null, "raman_active": true, "kinetic_energy": "O 65%, Ca 35%"}, {"frequency_cm-1": 112, "symmetry": "Au", "relative_intensity": 46, "raman_active": false, "kinetic_energy": "Ca 50%, O 47%"}, {"frequency_cm-1": 187, "symmetry": "Au", "relative_intensity": 40, "raman_active": false, "kinetic_energy": "Ca 71%, O 21%"}, {"frequency_cm-1": 197, "symmetry": "Ag", "relative_intensity": null, "raman_active": true, "kinetic_energy": "Ca 84%, O 16%"}, {"frequency_cm-1": 201, "symmetry": "Ag", "relative_intensity": null, "raman_active": true, "kinetic_energy": "Ca 77%, O 23%"}, {"frequency_cm-1": 226, "symmetry": "Au", "relative_intensity": 84, "raman_active": false, "kinetic_energy": "O 53%, V 23%, Nb 19%"}, {"frequency_cm-1": 227, "symmetry": "Ag", "relative_intensity": null, "raman_active": true, "kinetic_energy": "Ca 86%"}, {"frequency_cm-1": 233, "symmetry": "Au", "relative_intensity": 10, "raman_active": false, "kinetic_energy": "Ca 51%, Nb 21%, O 18%"}, {"frequency_cm-1": 252, "symmetry": "Au", "relative_intensity": 25, "raman_active": false, "kinetic_energy": "O 42%, Ca 41%"}, {"frequency_cm-1": 280, "symmetry": "Au", "relative_intensity": 45, "raman_active": false, "kinetic_energy": "O 87%"}, {"frequency_cm-1": 301, "symmetry": "Au", "relative_intensity": 79, "raman_active": false, "kinetic_energy": "O 67%, Nb 24%"}, {"frequency_cm-1": 307, "symmetry": "Ag", "relative_intensity": null, "raman_active": true, "kinetic_energy": "O 89%"}, {"frequency_cm-1": 334, "symmetry": "Au", "relative_intensity": 49, "raman_active": false, "kinetic_energy": "Nb 55%, O 33%"}, {"frequency_cm-1": 353, "symmetry": "Au", "relative_intensity": 9, "raman_active": false, "kinetic_energy": "O 65%, V 17%, Nb 16%"}, {"frequency_cm-1": 369, "symmetry": "Au", "relative_intensity": 14, "raman_active": false, "kinetic_energy": "V 65%, O 26%"}, {"frequency_cm-1": 379, "symmetry": "Au", "relative_intensity": 19, "raman_active": false, "kinetic_energy": "V 54%, Nb 25%, O 20%"}, {"frequency_cm-1": 386, "symmetry": "Au", "relative_intensity": 47, "raman_active": false, "kinetic_energy": "V 46%, O 40%"}, {"frequency_cm-1": 421, "symmetry": "Ag", "relative_intensity": null, "raman_active": true, "kinetic_energy": "O 98%"}, {"frequency_cm-1": 437, "symmetry": "Ag", "relative_intensity": null, "raman_active": true, "kinetic_energy": "O 100%"}, {"frequency_cm-1": 464, "symmetry": "Ag", "relative_intensity": null, "raman_active": true, "kinetic_energy": "O 100%"}, {"frequency_cm-1": 535, "symmetry": "Au", "relative_intensity": 77, "raman_active": false, "kinetic_energy": "O 98%", "motion": "stretches Nb–O and V–O"}, {"frequency_cm-1": 553, "symmetry": "Au", "relative_intensity": 100, "raman_active": false, "kinetic_energy": "O 97%", "motion": "stretches Nb–O and V–O"}, {"frequency_cm-1": 569, "symmetry": "Ag", "relative_intensity": null, "raman_active": true, "kinetic_energy": "O 100%", "motion": "stretches Nb–O and V–O"}, {"frequency_cm-1": 591, "symmetry": "Au", "relative_intensity": 76, "raman_active": false, "kinetic_energy": "O 97%", "motion": "stretches Nb–O and V–O"}, {"frequency_cm-1": 625, "symmetry": "Ag", "relative_intensity": null, "raman_active": true, "kinetic_energy": "O 100%", "motion": "stretches Nb–O and V–O"}, {"frequency_cm-1": 801, "symmetry": "Ag", "relative_intensity": null, "raman_active": true, "kinetic_energy": "O 100%", "motion": "stretches Nb–O and V–O"}]}, "structure": {"cell": {"a": 5.442, "b": 5.448, "c": 5.505, "alpha": 119.5, "beta": 119.34, "gamma": 90.31}, "sites": [["Ca", "2i", 0.2529, 0.733, 0.4871], ["Nb", "1a", 0, 0, 0], ["V", "1e", 0.5, 0.5, 0], ["O", "2i", 0.1954, 0.6938, 0.0004], ["O", "2i", 0.2606, 0.1562, 0.9167], ["O", "2i", 0.2939, 0.2917, 0.4913]], "relaxed_in": "r²SCAN+U (U = 1 eV on V)", "starting_structure": "a calculated one from the Alexandria database"}, "ground_state": {"method": "r²SCAN+U", "program": "dft", "energy_above_hull_meV_per_atom": 17, "magnetic_order": "antiferromagnetic"}, "notes_on_the_results": {"notes": ["The second strongest line, at 226 cm⁻¹, is 84% as strong as the strongest, so a small error could make them change places.", "The Born charges, as means over directions and each element's atoms, are 2.48 for Ca, 7.44 for Nb, 4.05 for V and −2.74 for O. A line's dipole needn't follow from the mean Born charges, since their principal values run from 2.93 to 4.71 for V and from −4.92 to −1.59 for O.", "The remaining notes are on the crystal's structure and ground state.", "The crystal's relaxation began in space group C2/m with 10 atoms in the primitive cell, and didn't keep that symmetry.", "The crystal lies 17 meV per atom above another structure of this formula, one from Alexandria in space group P2_1/c."]}, "run_times": {"this_property": ["r²SCAN+U finite-difference Γ-point phonons with their ground state (20 atoms, 96 k-points, spin-polarised): 45 min on 16 vCPUs (Intel Xeon).", "r²SCAN+U single point with Berry-phase polarisation, 31 runs (20 atoms, 245 k-points, spin-polarised): 44 s to 3.5 min each on 16 vCPUs, summing to 67 min.", "HSE06 single point (20 atoms, 36 k-points, spin-polarised): 19 min on 16 vCPUs (Intel Xeon).", "HSE06 DFPT permittivity and Born charges with their ground state (20 atoms, 36 k-points, further k-points of its own for the field's response, spin-polarised): 10 min on 32 vCPUs (Intel Xeon).", "Together these used 40 vCPU-hours."]}}